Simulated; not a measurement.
{"formula": "Na3Cr2ZrS6", "space_group": "C2/m", "property": "altermagnetism and spin splitting", "method": {"name": "r²SCAN", "program": "dft", "known_error": "Its classing of a given order agreed with a second analysis for all 137 antiferromagnets in our tests, so it is as sure as the calculated order and structure."}, "notes": ["In the calculated order, spins are opposed in all of the Cr–Cr pairs at 3.63 Å and in none at 3.73 Å. The real crystal's pattern can be another.", "The remaining notes are on the crystal's structure and ground state.", "Without a U, r²SCAN can turn an insulating sulfide or selenide with moments into a metal, as r²SCAN did GaV₄S₈ in our tests, though most such metals had no gap in HSE06 either.", "r²SCAN can give a metal moments that are too large, or that the real one lacks, and can choose the wrong order.", "r²SCAN puts the magnetic metals Cr, Fe and Co too low in energy beside many of their compounds, so this crystal's energy above the hull may be too high."], "values": {"is_altermagnet": false, "largest_spin_moment_within_a_sphere_μB": 3.08}, "structure": {"cell": {"a": 6.308, "b": 11.047, "c": 6.868, "beta": 107.43}, "sites": [["Na", "2a", 0, 0, 0], ["Na", "4g", 0, 0.3348, 0], ["Cr", "4h", 0, 0.1689, 0.5], ["Zr", "2d", 0, 0.5, 0.5], ["S", "4i", 0.229, 0, 0.7101], ["S", "8j", 0.2463, 0.3301, 0.7113]], "relaxed_in": "r²SCAN", "starting_structure": "a calculated one from the Alexandria database"}, "ground_state": {"method": "r²SCAN", "program": "dft", "energy_above_hull_meV_per_atom": 34, "magnetic_order": "antiferromagnetic"}, "notes_on_the_results": {"notes": ["It isn't an altermagnet, since a translation takes one spin's atoms to the other's, which makes the two spins' bands the same at every k-point. None of the orders that were searched is one.", "The remaining notes are on the crystal's structure and ground state.", "The ground state's Fermi level lies about 0.2 eV above a gap of about 1.5 eV, with 2 electrons between them for every 24 atoms."]}}